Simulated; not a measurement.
{"formula": "Th2AmAs3", "space_group": "Immm", "property": "Bader charges", "method": {"name": "r²SCAN+rVV10, with Bader's analysis of the density", "program": "our DFT code", "known_error": "In our tests on over 100 crystals, our DFT code's and VASP's mean charges of an element differed by 0.01 e in the median, and by about 0.3 e at most, in perchlorates, where our DFT code's match a calculation with all the electrons."}, "notes": ["A Bader charge is not an oxidation state: in a salt it's usually smaller, and in an alloy it also counts how the atoms share the space.", "Our own script averages the atoms' charges, and gives any maximum of the density on a bond between two like atoms of a non-metal or metalloid to those atoms.", "Electrons between the atoms, as in an electride, count as an atom's unless the density has a maximum there.", "The values leave out spin–orbit coupling.", "The remaining notes are on the crystal's structure and ground state.", "Nearly all the compounds of Am from which the hull is built are copies of like elements' compounds, so a missing competing phase is likelier than usual.", "A partly filled 5f shell has several states in r²SCAN, and a calculation can end in one that is up to 0.1 eV per atom above the lowest, with another gap and another ranking of the magnetic orders. In our tests, r²SCAN's volumes for metals with moments on americium ran from 4 to 15% too large. In our tests against measurement, r²SCAN bound trivalent americium too weakly, by about 0.8 eV for each Am atom, and tetravalent by 0.4. So it can make americium divalent where it really isn't.", "The ground state's moments on americium are the spins alone, without the orbital moments that spin–orbit coupling brings. In trivalent americium, the usual kind, the orbital moment cancels the spin, so americium may really have no moment.", "DFT can miss strong correlation in the 5f bands of americium, so the real states at the Fermi level may be quite different.", "r²SCAN+rVV10 can give a metal moments that are too large, or that the real one lacks, and can choose the wrong order."], "values": {"mean_charges_e": {"Th": 1.9, "Am": 1.32, "As": -1.71}, "mean_basin_volumes_Å3": {"Th": 23.5, "Am": 22.4, "As": 30.8}}, "structure": {"cell": {"a": 4.246, "b": 5.993, "c": 12.712}, "sites": [["Th", "4i", 0, 0, 0.334], ["Am", "2a", 0, 0, 0], ["As", "2d", 0.5, 0, 0.5], ["As", "4j", 0.5, 0, 0.1679]], "relaxed_in": "r²SCAN+rVV10", "starting_structure": "a guess, made by putting other elements into another crystal's structure, with its cell estimated from like compounds, by learned potentials and a fit to DFT's volumes"}, "ground_state": {"method": "r²SCAN+rVV10", "program": "our DFT code", "energy_above_hull_meV_per_atom": 0, "magnetic_order": "antiferromagnetic"}, "notes_on_the_results": {"notes": ["The remaining notes are on the crystal's structure and ground state.", "Spin–orbit coupling takes the ground state's density of states at the Fermi level from 0.39 to 0.47 per eV per atom."]}, "run_times": {"this_property": ["Our DFT code, r²SCAN+rVV10 single point with Bader charges (12 atoms, 270 k-points, spin-polarised): 48 s on 16 vCPUs (Intel Xeon)."]}}